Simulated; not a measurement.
{"formula": "HgMn4Br8", "space_group": "R-3m", "property": "refractive index and optical absorption", "method": {"name": "r²SCAN+U+rVV10 by independent particles, moved to HSE06's gap, without excitons, local fields, phonons or spin–orbit coupling", "program": "dft", "known_error": "We have no test on magnets, and in our tests on 54 other crystals with direct gaps over 1.2 eV, it missed the refractive index measured below the gap by 3% on average."}, "notes": ["In a magnet one shift for all transitions is crude, and those within an ion's own shell, which colour many such crystals, are missing. If p, d or f levels of Hg form a band edge, spin–orbit coupling mixes them, which can brighten a weak or forbidden transition, though not one that parity forbids, and can shrink the spread between polarisations.", "The onsets share the error of HSE06's gap. We have no test on such magnets, and in our tests on 44 magnetic insulators of 3d metals HSE06 missed the measured gap by 0.7 eV on average.", "Coordinates of k are in the reciprocal axes of the conventional cell.", "The remaining notes are on the crystal's structure and ground state.", "In our tests on five chlorides and bromides, the gap in r²SCAN with a U was up to 1.5 eV too narrow.", "r²SCAN+U+rVV10 can choose the wrong magnetic order, or give one to a crystal that really has none."], "caution": "The crystal's structure or ground state is in some doubt; see the notes after the results.", "structure": {"cell": {"a": 7.72, "c": 26.656}, "sites": [["Hg", "3a", 0, 0, 0], ["Mn", "3b", 0, 0, 0.5], ["Mn", "9d", 0.5, 0, 0.5], ["Br", "6c", 0, 0, 0.2239], ["Br", "18h", 0.1663, 0.8337, 0.5569]], "relaxed_in": "r²SCAN+U+rVV10 (U = 1.7 eV on Mn)", "starting_structure": "a calculated one from the Alexandria database"}, "values": {"refractive_index_at_long_wavelengths": 1.83, "electronic_permittivity": 3.34, "refractive_index_at_589_nm": 1.88, "refractive_index_at_589_nm_by_polarisation": {"across c": 1.89, "along c": 1.87}, "birefringence_at_long_wavelengths": 0.019, "birefringence_at_589_nm": 0.017, "abbe_number": 23, "onset_of_direct_absorption_at_1_per_μm_eV": 3.93, "onset_above_band_gap_eV": 0.77, "onset_of_direct_absorption_at_10_per_μm_eV": 4.56, "direct_absorption_at_589_nm_per_μm": 0, "efficiency_of_an_ideal_solar_cell_0.5_μm_thick_by_direct_absorption_percent": 0.5}, "ground_state": {"method": "r²SCAN+U+rVV10", "program": "dft", "energy_above_hull_meV_per_atom": 72, "magnetic_order": "ferromagnetic", "kind_of_order_is_decided_in_this_method": false}, "notes_on_the_results": {"notes": ["Every transition is moved up by 0.32 eV, which makes the least direct gap 3.29 eV, as in HSE06. The band gap in HSE06 is 3.16 eV, and without a phonon or the flip of a spin nothing is absorbed between the two.", "The transition across r²SCAN+U+rVV10's least direct gap, at the zone-boundary point k = (0, 0, 1.5), is weak: its Kane energy 2|p|²/m is 0.10 eV, as a mean over polarisations (0.04 across c and 0.23 along c). That is summed over the 3 transitions within about 0.03 eV of the lowest. The first transition at that point whose mean Kane energy is 1 eV or more lies 0.64 eV higher.", "Direct absorption that is under 1 per μm, but can still matter in a thick piece, begins at the least direct gap of 3.29 eV.", "Some polarisation reaches 1 per μm at 3.67 eV, and at 4.31 eV all of them do, a spread of 0.64 eV. By axis, it is first reached at 4.31 eV across c and 3.67 eV along c.", "Up to 10 eV, the mean ε₂, smoothed by 0.1 eV, has peaks of 0.89 at 4.9 eV, 4.6 at 6.2 eV, 4.9 at 7.3 eV and 3.9 at 9.8 eV.", "Sunlight (AM1.5G) offers 1.2 mA/cm² above the band gap of 3.16 eV, of which a film 500 nm thick on a mirror, with no reflection at its front, absorbs 0.2 by direct transitions. With only the radiative loss of a perfect absorber with that gap, a film's efficiency would be 0.5%.", "The remaining notes are on the crystal's structure and ground state.", "The crystal's strongest bonds, judged by their lengths, formed layers before its relaxation, and now form a three-dimensional network.", "The magnetic order is undecided, since the lowest states are too close to rank with confidence.", "The gap depends on the order: in r²SCAN+U+rVV10 and on the same k-points, another state, with opposed spins and no net moment, has a gap that is 0.14 eV wider."]}, "run_times": {"this_property": ["HSE06 single point with band energies (13 atoms, 25 k-points, bands at 3 k-points, spin-polarised): 35 s on 16 vCPUs (AMD EPYC).", "PBEsol+U single point (13 atoms, 2×2×2 k-mesh, spin-polarised): 7 s on 4 vCPUs (AMD EPYC).", "HSE06 single point (13 atoms, 25 k-points, spin-polarised): 14 s on 16 vCPUs (AMD EPYC).", "r²SCAN+U+rVV10 single point with independent-particle optics (13 atoms, 100 k-points, 177 bands, k·p interpolation between the k-points, spin-polarised): 43 s on 16 vCPUs (AMD EPYC).", "r²SCAN+U+rVV10 single point with independent-particle optics (13 atoms, 100 k-points, 1 k-point for the optics, 52 empty bands, spin-polarised): 22 s on 16 vCPUs (AMD EPYC).", "Together these used 31 vCPU-minutes."]}}